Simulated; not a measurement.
{"formula": "Na6CdSi2", "space_group": "C2/m", "property": "refractive index and optical absorption", "method": {"name": "r²SCAN by independent particles, moved to HSE06's gap, without excitons, local fields, phonons or spin–orbit coupling", "program": "dft", "known_error": "In our tests on 54 crystals with direct gaps over 1.2 eV, it missed the refractive index measured below the gap by 3% on average, while Abbe numbers were about a quarter too high, and absorption near the edge was often only half the measured."}, "caution": "The crystal's structure or ground state is in some doubt; see the notes after the results.", "structure": {"cell": {"a": 9.956, "b": 5.182, "c": 9.081, "beta": 99.94}, "sites": [["Na", "4i", 0.1797, 0, 0.5815], ["Na", "4i", 0.2912, 0, 0.9206], ["Na", "4i", 0.4746, 0, 0.2728], ["Cd", "2a", 0, 0, 0], ["Si", "4i", 0.1571, 0, 0.2496]], "relaxed_in": "r²SCAN", "starting_structure": "a calculated one from the Open Quantum Materials Database"}, "values": {"refractive_index_at_long_wavelengths": 4.03, "electronic_permittivity": 16.2, "refractive_index_at_589_nm": 2.78, "refractive_index_at_589_nm_by_polarisation": {"at 34° from c": 3.03, "at 24° from a": 2.71, "along b": 2.93}, "birefringence_at_long_wavelengths": 1.197, "birefringence_at_589_nm": 0.328, "abbe_number": null, "onset_of_direct_absorption_at_1_per_μm_eV": 0.74, "onset_above_band_gap_eV": 0.58, "onset_of_direct_absorption_at_10_per_μm_eV": 1.16, "direct_absorption_at_589_nm_per_μm": 61, "efficiency_of_an_ideal_solar_cell_0.5_μm_thick_by_direct_absorption_percent": 0.6}, "ground_state": {"method": "r²SCAN", "program": "dft", "energy_above_hull_meV_per_atom": 30, "magnetic_order": "none"}, "notes_on_the_results": {"notes": ["Every transition is moved down by 0.01 eV, which makes the least direct gap 0.36 eV, as in HSE06. The band gap in HSE06 is 0.16 eV, and without phonons nothing is absorbed between the two.", "The transition across r²SCAN's least direct gap, at Γ, is forbidden or nearly so: its Kane energy 2|p|²/m is under 0.01 eV. The first transition at that point whose mean Kane energy is 1 eV or more lies 0.38 eV higher.", "Direct absorption that is under 1 per μm, but can still matter in a thick piece, begins at the least direct gap of 0.36 eV.", "Some polarisation reaches 1 per μm at 0.51 eV, and at 0.92 eV all of them do, a spread of 0.41 eV. The first polarisation lies along b and the last nearly perpendicular to the ab plane, 90° apart.", "Up to 7 eV, the mean ε₂, smoothed by 0.1 eV, has a peak of 27 at 1.5 eV.", "Light of 589 nm lies above the direct gap, so the index there is the real part of a complex one, which we haven't tested and which can change fast with the wavelength. The mean index doesn't rise from 656 nm to 486, where it is 3.34 and 2.33, so it has no Abbe number.", "Sunlight (AM1.5G) offers 69.0 mA/cm² above the band gap of 0.16 eV, of which a film 500 nm thick on a mirror, with no reflection at its front, absorbs 61.0 by direct transitions. With only the radiative loss of a perfect absorber with that gap, a film's efficiency would be 0.6%.", "The onsets share the error of HSE06's gap. In our tests on 27 semiconductors to which it gave under 1 eV, HSE06 missed the measured gap by 0.2 eV on average.", "The remaining notes are on the crystal's structure and ground state.", "In r²SCAN, a gap as narrow as this crystal's is often half the real one, or less."]}, "run_times": {"this_property": ["HSE06 single point with band energies, 3 runs (9 atoms, 81 k-points): from 11 s to 25 s (both of those: bands at 5 k-points) on 16 vCPUs, summing to 60 s.", "r²SCAN single point with independent-particle optics (9 atoms, 160 k-points, 40-point k-mesh for the optics, 84 bands, k·p interpolation between the k-points): 40 s on 4 vCPUs (Intel Xeon).", "r²SCAN single point with independent-particle optics (9 atoms, 160 k-points, 1 k-point for the optics, 12 empty bands): 18 s on 4 vCPUs (Intel Xeon).", "Together these used 20 vCPU-minutes."]}}